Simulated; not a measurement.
{"kind": "the pinning of a ferroelectric domain wall by a point defect", "material": "HfO₂", "phase": "the polar orthorhombic phase (Pca2₁), with its long axis a, its polar and spacer layers of oxygen stacked along b, and its polar axis c. Its non-polar parent is taken as the cubic fluorite", "condition": "a bulk crystal strained across its polar axis, by −2% in both directions, with c relaxed, as in a film", "wall": "180° wall on (010), with the tetragonal pattern reversed and the polar layers in register, which is locally Pbca", "domains": "B is A under the operation (a,b,−c) about a cation's site of the cubic fluorite. The tetragonal pattern is the oxygen columns' alternating shift along a.", "route": "As the wall moves, the threefold oxygens pass through the cations' plane, into the next tetrahedron along c. A layer that is half switched shears towards the monoclinic phase, and isn't counted as a form of this wall.", "defect": "Si in place of Hf, neutral", "site": "at (0, 0, 0) of the non-polar parent's cell", "method": "Plane-wave PAW DFT at 0 K, with no applied field and no zero-point energy, in our DFT code, whose builds are named with the runs below. The main method is r²SCAN+rVV10, on whose forces the structures were relaxed. The periodic cell has 168 sites and two walls, and is 34 Å long. Its vectors are held at the clean cell's, midway through a step. The defect repeats every 7.2 Å along the wall, one to 52 Å², and every energy is for that area. One wall was put at 4 places, 4.9 Å apart. At each, the defect began on its own site, wherever the switching had carried that, and its diffusion wasn't searched. Deep in a domain the defect lies 11.1 Å or more from either wall. Each time DFT relaxed it, the learned potential PET-MAD then relaxed 11 shaken copies, and DFT tried the lowest other forms that it found, and those from the wall's other places, if any. PET-MAD also relaxed up to 8 starts each time with one nearby oxygen moved by about 1 Å. DFT tried up to three low forms from those, and any like forms from the other places, short of a hop, which lowered none of the structures. A wall's stated distance leaves out any slide or lean of under a fifth of a step. At its lowest place, the host's moves and any empty site count from a clean cell whose wall lies only about there, which can shift them by 0.1 Å or more. A climbing elastic band joins each place to the next. It began on the clean wall's path, and on another too where PET-MAD found a lower one from other orders of the moving rows. The values in r²SCAN, PBEsol, LDA and HSE06 are single points on the main method's structures, stretched to each one's own lattice, which tend to agree better than separate relaxations would. VASP 6.6.1 repeated the main method's points, with its own PAW potentials at 600 eV. Our DFT code's energies are on a shifted 2×2×1 k-mesh, at a cutoff of 540 eV (510 in HSE06). Its search for lower electronic states was on for each of those points, which were closed shells, without spin.", "numerical_checks": "For 55 cases in AlN, GaN and ZnO, a cell of 1.5 or 2 times the area, with longer columns, changed 54 bindings by 0.012 eV on average (7% of their mean size, and 0.15 eV at most, though some under 0.04 eV rose by half or more), and one by 0.22 eV, or 46% (GaN's N vacancy with a charge of +3, which took another form in the wider cell). But the barrier through the defect, less the clean wall's, fell in 46 of the 47 that have one, on average by about 100% of its mean size, and in nine enough to change its sign. For three defects in PbTiO₃, at 2.25 times the area, those two changes were 27% and 87%. For six at HfO₂'s Pbca wall, at twice the area, they were 7% and 104%, and for a charged vacancy the second changed sign. At another of HfO₂'s (010) walls three bindings fell by 8 to 38%, most for a charged vacancy that had held the wall partway through a step. So barriers, and such bindings, hold only for the cell that is named. Other walls of fluorites, and the niobates, hadn't been compared so. In 16 cases VASP's bindings on the same structures differed by 4% on average. Three times as many shaken copies changed none of 15 defects in AlN, HfO₂ and PbTiO₃ by over 1 meV, but shakes can miss a lower form altogether. Only fluorites can have had such starts, and the method says if they did. ", "series": ["The 180° wall on (010), with the tetragonal pattern reversed and the polar layers in register, which is locally Pbca, moving so that the threefold oxygens pass through the cations' plane, into the next tetrahedron along c, in HfO₂, a bulk crystal strained across its polar axis, by −2% in both directions, with c relaxed, as in a film, with a defect at (0, 0, 0) of the non-polar parent's cell, in a supercell of 168 sites, changing the defect", "The 180° wall on (010), with the tetragonal pattern reversed and the polar layers in register, which is locally Pbca, moving so that the threefold oxygens pass through the cations' plane, into the next tetrahedron along c, in HfO₂, with Si in place of Hf, neutral, at (0, 0, 0) of the non-polar parent's cell, changing the biaxial strain"], "lab_check": "No measured wall energy, barrier or binding energy was found for HfO₂ or ZrO₂, so these values are unchecked. Of the first twelve 180° walls calculated in Hf₀.₅Zr₀.₅O₂, the main method's lowest is the one that is locally Pbca, which is the one that has been imaged (PMC8814215). That is a weak test, since earlier calculations agree. A preprint's line scans find more La at two of HfO₂'s walls than in the domains (arXiv:2603.15041), and our mark, set beforehand, was that La paired with a vacancy binds by over 0.05 eV at more than half of the walls. It does so at four of the six that were calculated, one of them by only 0.07 eV, and the other two give no binding, since the vacancy hops. That too is weak, as it tests only a sign, and our rule for telling a hop was settled after those runs.", "doubts": ["Some of these results are doubtful; see the notes after them."], "frame": "The wall lies in the xy plane, with the domain A above it and B below, and a step moves it upwards, so that B grows. From the non-polar parent, A's cations are shifted against its anions towards +x, and B's towards −x, and at a 90° wall both towards +z as well. A row is a line of atoms along x.", "meanings": "The binding energy is how far the lowest of the wall's places lies below the defect deep in the domain that it prefers. It's about zero or negative for a defect that repels the wall. The highest climb is the largest rise from any place to a later one as the wall passes, where steps beyond those calculated are taken to have the clean barrier.", "binding_energy_eV": {"r²SCAN+rVV10": 0.015, "r²SCAN": 0.015, "PBEsol": 0.015, "LDA": 0.016, "HSE06": 0.015, "r²SCAN+rVV10 in VASP": 0.015}, "energy_deep_in_B_less_that_deep_in_A_eV": {"r²SCAN+rVV10": 0.0, "r²SCAN": 0.0, "PBEsol": 0.0, "LDA": 0.0, "HSE06": 0.0, "r²SCAN+rVV10 in VASP": 0.0}, "clean_wall's_barrier_eV": {"r²SCAN+rVV10": 0.739, "r²SCAN": 0.758, "PBEsol": 0.724, "LDA": 0.775, "HSE06": 0.831, "r²SCAN+rVV10 in VASP": 0.776}, "barrier_of_the_step_through_the_defect_upwards_and_downwards_eV": {"r²SCAN+rVV10": [0.757, 0.368], "r²SCAN": [0.765, 0.365], "PBEsol": [0.691, 0.355], "LDA": [0.696, 0.383], "HSE06": [0.791, 0.388], "r²SCAN+rVV10 in VASP": [0.779, 0.389]}, "highest_climb_to_pass_the_defect_upwards_and_downwards_eV": {"r²SCAN+rVV10": [1.086, 1.101], "r²SCAN": [1.114, 1.129], "PBEsol": [1.019, 1.035], "LDA": [1.045, 1.061], "HSE06": [1.184, 1.2], "r²SCAN+rVV10 in VASP": [1.123, 1.138]}, "agreement": "Every method puts the defect's binding energy to the wall within 0.02 of zero. The methods agree on the sign of the barrier of the step through the defect, as the mean of its two directions, less the clean wall's, and span 27% of the largest value. The methods agree on the sign of the highest climb to pass the defect, in the harder direction, less the clean wall's barrier, and span 23% of the largest value.", "as_the_wall_passes": {"states": ["defect deep in A", "wall 8.6 Å below the defect", "top of band 1", "wall 3.7 Å below the defect", "top of band 2", "wall 1.2 Å above the defect", "top of band 3", "wall 6.1 Å above the defect", "defect deep in B"], "energies_eV": {"r²SCAN+rVV10": [0.0, 0.002, 0.853, 0.009, 0.766, 0.398, 1.086, -0.015, 0.0], "r²SCAN": [0.0, 0.002, 0.87, 0.006, 0.771, 0.406, 1.114, -0.015, 0.0], "PBEsol": [0.0, 0.003, 0.829, 0.008, 0.699, 0.344, 1.019, -0.015, 0.0], "LDA": [0.0, 0.003, 0.884, 0.01, 0.706, 0.322, 1.045, -0.016, 0.0], "HSE06": [0.0, 0.002, 0.944, 0.004, 0.795, 0.407, 1.184, -0.015, 0.0], "r²SCAN+rVV10 in VASP": [0.0, 0.002, 0.892, 0.009, 0.789, 0.4, 1.123, -0.015, 0.0]}}, "in_r²SCAN+rVV10": {"clean_wall_energy_mJ_per_m2": -79, "single_domain": {"lattice_Å": {"a": 5.127, "b": 4.917, "c": 5.111}, "tensile_stress_GPa": {"a": -11.0, "b": -10.3, "c": 0.0}, "change_of_polarisation_as_the_wall_passes_by_Berry_phases_µC_per_cm2": 133.8}, "deep_in_A": {"Si in place of Hf": {"distances_to_the_nearest_counter_ions_Å": [1.69, 1.7, 1.77, 1.81, 1.86, 2.81, 2.88, 3.11], "Bader_charge": 3.29}, "furthest_move_of_a_host_atom": "O, by 0.38 Å"}, "deep_in_B": {"Si in place of Hf": {"distances_to_the_nearest_counter_ions_Å": [1.69, 1.7, 1.77, 1.81, 1.86, 2.81, 2.88, 3.11], "Bader_charge": 3.29}, "furthest_move_of_a_host_atom": "O, by 0.38 Å"}, "at_the_lowest_of_the_wall's_places": {"Si in place of Hf": {"distances_to_the_nearest_counter_ions_Å": [1.69, 1.7, 1.77, 1.81, 1.86, 2.8, 2.89, 3.11], "Bader_charge": 3.29}, "furthest_move_of_a_host_atom": "O, by 0.38 Å"}}, "from_the_last_filled_level_to_the_first_empty_one_on_the_k-mesh_deep_in_A_deep_in_B_and_at_the_lowest_place_eV": {"r²SCAN+rVV10": [4.92, 4.92, 4.97], "HSE06": [6.06, 6.06, 6.11], "with_the_walls_and_no_defect": {"r²SCAN+rVV10": 5.1, "HSE06": 6.25}}, "structure_in_r²SCAN+rVV10": {"about": "The atoms within 3.9 Å of the defect at the lowest of the wall's places, in Å from it.", "atoms": ["Si 0.000 0.000 0.000", "O 1.509 0.342 -0.674", "O -0.829 -0.882 -1.192", "O -0.865 1.456 -0.518", "O 0.611 -1.381 1.007", "O 0.598 0.969 1.468", "O -1.915 -1.606 1.260", "O -1.958 1.114 1.805", "Hf 2.029 2.191 0.352", "O 1.612 -2.232 -1.440", "Hf 1.940 -0.420 2.517", "Hf 2.217 -0.477 -2.398", "Hf -0.359 2.441 -2.284", "Hf -0.334 -2.663 -2.253", "O 0.920 1.065 -3.235", "Hf -0.594 2.470 2.524", "O 1.536 2.949 -1.411", "Hf -0.612 -2.579 2.514", "Hf 2.031 -3.042 0.370", "O -1.635 0.950 -3.197", "O -1.170 -3.477 -0.640", "Hf -2.929 -0.408 -2.275", "Hf -3.080 2.085 0.370", "O 3.219 0.988 1.663", "O 3.237 -1.548 1.142", "O -3.706 0.379 -0.619", "O -1.230 -0.864 3.497", "O 0.677 3.633 1.179"]}, "notes_on_the_results": {"doubts": ["Band 2 has more humps than its images resolve, so a lower form or path may have been missed."]}, "run_times": ["r²SCAN+rVV10 relaxation of the unit cell in our DFT code, with starts or steps proposed by the learned potential PET-MAD, and its Berry phases, 2 runs (12 atoms): 73 to 84 s each on 8 vCPUs (AMD EPYC).", "r²SCAN+rVV10 relaxations and elastic bands of a clean wall in our DFT code, with starts or steps proposed by the learned potential PET-MAD and a rough term for long-range fields (84 atoms): 1,574 s on 16 vCPUs (Intel Xeon).", "r²SCAN+rVV10 single points in our DFT code, with a search for lower electronic states, 3 runs (84 to 168 atoms): 430 to 2,761 s each on 16 vCPUs (AMD EPYC, Intel Xeon).", "r²SCAN+rVV10 relaxations and elastic bands of the clean wall in the defect's cell, in our DFT code, with starts or steps proposed by the learned potential PET-MAD (168 atoms): 6,698 s on 16 vCPUs (Intel Xeon).", "r²SCAN+rVV10 relaxations of the defect with the wall at one place, in our DFT code, with starts or steps proposed by the learned potential PET-MAD, 6 runs (168 atoms): 198 to 324 s each on 16 vCPUs (AMD EPYC, Intel Xeon).", "r²SCAN+rVV10 relaxations in our DFT code, where the defect's forms at the wall's places differed, from each other's: 9 s on 16 vCPUs (AMD EPYC).", "a search by the learned potential PET-MAD for forms of the defect with one anion moved far, and r²SCAN+rVV10 relaxations in our DFT code of any low ones, 6 runs: 83 to 171 s each on 16 vCPUs (AMD EPYC, Intel Xeon).", "r²SCAN+rVV10 elastic bands of one step of the wall, in our DFT code, with starts or steps proposed by the learned potential PET-MAD, 3 runs (168 atoms): 1,234 to 1,713 s each on 16 vCPUs (AMD EPYC).", "r²SCAN relaxation of the unit cell in our DFT code, with starts or steps proposed by the learned potential PET-MAD, and its Berry phases, 2 runs (12 atoms): 61 to 83 s each on 8 vCPUs (AMD EPYC).", "r²SCAN single points in our DFT code, with a search for lower electronic states, 2 runs (168 atoms): 668 to 1,596 s each on 16 vCPUs (AMD EPYC).", "PBEsol relaxation of the unit cell in our DFT code, with starts or steps proposed by the learned potential PET-MAD, and its Berry phases, 2 runs (12 atoms): 63 to 74 s each on 8 vCPUs (AMD EPYC).", "PBEsol single points in our DFT code, with a search for lower electronic states, 2 runs (168 atoms): 288 to 374 s each on 16 vCPUs (AMD EPYC, Intel Xeon).", "LDA relaxation of the unit cell in our DFT code, with starts or steps proposed by the learned potential PET-MAD, and its Berry phases, 2 runs (12 atoms): 55 to 128 s each on 8 vCPUs (AMD EPYC).", "LDA single points in our DFT code, with a search for lower electronic states, 2 runs (168 atoms): 174 to 500 s each on 16 vCPUs (AMD EPYC, Intel Xeon).", "HSE06 relaxation of the unit cell in our DFT code, with starts or steps proposed by the learned potential PET-MAD, 2 runs (12 atoms): 63 to 91 s each on 8 vCPUs (AMD EPYC, Intel Xeon).", "HSE06 single points in our DFT code, with a search for lower electronic states (168 atoms): 5,855 s on 16 vCPUs (AMD EPYC).", "HSE06 single points in our DFT code, with a search for lower electronic states (168 atoms): 215 s on one H100."]}